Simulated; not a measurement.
{"formula": "BiMnO3", "space_group": "C2/c", "property": "the optical frequencies, with the atoms that move in each", "method": {"name": "lattice dynamics at Γ, starting from the crystal as relaxed in RPBE", "program": "our DFT code", "run_in": "RPBE", "as_run": ["Our DFT code calculated the vibrations at Γ by perturbation theory in RPBE, for the relaxed crystal, in its magnetic order."], "in_general": "The harmonic frequencies at the zone centre of the primitive cell are calculated in the ground state's own method and magnetic order, for a metal or an insulator. They leave out the longitudinal shift, anharmonicity and the rest of the zone, so they can't show that a crystal is stable. Against 15 or more crystals' measurements, r²SCAN's and HSE06's highest frequency was typically 2 or 3% off, more if soft. Our DFT code gives the force constants, or VASP the forces on displaced atoms, from which our own scripts take them. The scripts impose the crystal's symmetry and the acoustic sum rule, and find the modes.", "caveats": ["The ground state's runs didn't search the filling of the open d or f shell, so a state of lower energy, perhaps with a gap, may have been missed."]}, "notes": ["Our DFT code calculated the vibrations at Γ by perturbation theory in RPBE, for the relaxed crystal, in its magnetic order."], "structure": {"cell": {"a": 9.742, "b": 5.72, "c": 9.925, "beta": 109.6}, "sites": [["Bi", "8f", 0.1368, 0.1981, 0.6324], ["Mn", "4c", 0.25, 0.25, 0], ["Mn", "4e", 0, 0.2371, 0.25], ["O", "8f", 0.0917, 0.1907, 0.0857], ["O", "8f", 0.1499, 0.4619, 0.3643], ["O", "8f", 0.1465, 0.0308, 0.8426]], "relaxed_in": "RPBE", "starting_structure": "a calculated one from the Materials Project"}, "values": {"lowest_optical_vibration_at_Γ_in_cm⁻¹": 38, "highest_vibration_at_Γ_without_the_longitudinal_shift_in_cm⁻¹": 497}, "notes_on_the_results": {"notes": ["Optical vibrations at Γ in cm⁻¹, each with the element that has the largest share of its kinetic energy: 38 (75% Bi), 51 (82% Bi), 61 (80% Bi), 62 (92% Bi), 68 (55% O), 74 (81% Bi), 83 (76% Bi), 84 (94% Bi), 86 (46% O), 88 (87% Bi), 89 (95% Bi), 116 (77% O), 131 (39% Bi), 147 (51% O), 171 (95% O), 174 (61% O), 175 (45% O), 192 (50% Mn), 193 (89% O), 206 (81% O), 215 (78% O), 217 (72% Mn), 226 (64% O), 229 (52% Mn), 233 (54% O), 247 (66% Mn), 265 (69% Mn), 265 (86% O), 266 (69% O), 277 (54% Mn), 279 (51% O), 290 (64% O), 293 (53% Mn), 310 (94% O), 313 (90% O), 314 (50% O), 317 (95% O), 322 (61% O), 322 (78% O), 327 (66% O), 347 (82% O), 350 (94% O), 356 (85% O), 357 (78% O), 357 (94% O), 360 (92% O), 391 (88% O), 391 (97% O), 403 (99% O), 432 (93% O), 433 (100% O), 436 (98% O), 447 (90% O), 456 (97% O), 466 (96% O), 472 (94% O), 497 (95% O).", "Each element's frequency in cm⁻¹, if one of its atoms moved in every primitive cell, all in step, with the other atoms held, as a root mean square over sites and directions: Bi 106, Mn 253 and O 327. The root mean square of all the frequencies at Γ, with the three acoustic ones as zero, is 281 cm⁻¹."]}, "run_times": {"this_calculation": ["Our DFT code, RPBE DFPT Γ-point phonons with their ground state (20 atoms, 375 k-points, spin-polarised): 1.8 h on 16 vCPUs (AMD EPYC)."]}}